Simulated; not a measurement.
{"formula": "ZnTiMo(PO4)3", "space_group": "R3c", "property": "refractive index and optical absorption", "method": {"name": "r²SCAN+U by independent particles, moved to HSE06's gap, without excitons, local fields, phonons or spin–orbit coupling", "program": "dft", "known_error": "We have no test on magnets, and in our tests on 54 other crystals with direct gaps over 1.2 eV, it missed the refractive index measured below the gap by 3% on average."}, "notes": ["In a magnet one shift for all transitions is crude, and those within an ion's own shell, which colour many such crystals, are missing.", "The onsets share the error of HSE06's gap. In our one test on a magnet of a 4d or 5d metal HSE06's gap was about 2 eV wider than the measured one, and in 44 magnetic insulators of 3d metals it missed by 0.7 eV on average.", "Coordinates of k are in the reciprocal axes of the conventional cell.", "The remaining notes are on the crystal's structure and ground state.", "The gap in r²SCAN+U may be too narrow, but a U on Mo or W can also open a gap in a crystal that is really a metal.", "r²SCAN+U can choose the wrong magnetic order, or give one to a crystal that really has none."], "caution": "Some of these results are doubtful; see the notes after them.", "values": {"refractive_index_at_long_wavelengths": 1.92, "electronic_permittivity": 3.68, "refractive_index_at_589_nm": 1.5, "refractive_index_at_589_nm_by_polarisation": {"across c": 1.86, "along c": 0.78}, "birefringence_at_long_wavelengths": 0.115, "birefringence_at_589_nm": 1.071, "abbe_number": null, "onset_of_direct_absorption_at_1_per_μm_eV": 1.52, "onset_above_band_gap_eV": 0.01, "onset_of_direct_absorption_at_10_per_μm_eV": 2.05, "direct_absorption_at_589_nm_per_μm": 13, "efficiency_of_an_ideal_solar_cell_0.5_μm_thick_by_direct_absorption_percent": 17.1}, "structure": {"cell": {"a": 8.67, "c": 20.753}, "sites": [["Zn", "6a", 0, 0, -0.0011], ["Ti", "6a", 0, 0, 0.1447], ["Mo", "6a", 0, 0, 0.3578], ["P", "18b", 0.0085, 0.3012, 0.2495], ["O", "18b", 0.002, 0.1902, 0.1896], ["O", "18b", 0.0097, 0.1871, 0.9245], ["O", "18b", 0.0232, 0.2153, 0.3097], ["O", "18b", 0.1748, 0.4885, 0.2401]], "relaxed_in": "r²SCAN+U (U = 1.4 eV on Ti and 2.7 eV on Mo)", "starting_structure": "a calculated one from the Alexandria database"}, "ground_state": {"method": "r²SCAN+U", "program": "dft", "energy_above_hull_meV_per_atom": 40, "magnetic_order": "antiferromagnetic", "kind_of_order_is_decided_in_this_method": false}, "notes_on_the_results": {"notes": ["Every transition is moved up by 0.12 eV, which makes the least direct gap 1.51 eV, as in HSE06. That is also its band gap.", "The transition across r²SCAN+U's least direct gap, at the zone-boundary point k = (0, 0.5, 1), is forbidden or nearly so: its Kane energy 2|p|²/m is under 0.01 eV. No transition at that point up to 3.0 eV higher has a mean Kane energy of 1 eV.", "The polarisations' onsets lie close together: their spread, from where one reaches 1 per μm to where all do, is 0.02 eV.", "Up to 9 eV, the mean ε₂, smoothed by 0.1 eV, has 5 peaks, of which the lowest in energy and the most prominent are 1.5 at 1.7 eV, 2.4 at 4.1 eV, 2.6 at 7.1 eV and 2.5 at 8.5 eV.", "Light of 589 nm lies above the direct gap, so the index there is the real part of a complex one, which we haven't tested and which can change fast with the wavelength. The mean index rises by 0.0399 from 656 to 486 nm, for an Abbe number of 11.8, which doesn't count, since the crystal absorbs at or near those wavelengths.", "The mean indices, the absorption, its onsets and the efficiency are from n and k averaged over the three principal polarisations, whose permittivities are the eigenvalues of the complex tensor. The electronic permittivity is the mean of those eigenvalues in the static limit, and so needn't be the mean index squared. At 589 nm the three polarisations have indices of 0.78, 1.86 and 1.86, and coefficients 4πk/λ of 38, 0.89 and 0.89 per μm. Where the polarisations differ much, a real film or powder can be far from their mean, depending on its grains' size and orientation. Strong transitions at lower photon energies push at least one polarisation's ε₁ near or below zero there. Local fields and those transitions' lifetimes would move and weaken that resonance, so the values at this wavelength are only rough.", "Sunlight (AM1.5G) offers 28.6 mA/cm² above the band gap of 1.51 eV, of which a film 500 nm thick on a mirror, with no reflection at its front, absorbs 15.5. With only the radiative loss of a perfect absorber with that gap, a film's efficiency would be 17.1%.", "HSE06 can hold up moments and open a false gap in a compound of a 4d or 5d metal that is really a metal, as many ruthenates and molybdates are.", "The remaining notes are on the crystal's structure and ground state.", "The magnetic order is undecided, since the lowest states are too close to rank with confidence.", "The gap depends on the order: in r²SCAN+U and on the same k-points, another state, with a net moment of 3.0 μB per formula unit, has a gap that is 0.17 eV narrower."]}, "run_times": {"this_property": ["HSE06 single point with band energies (36 atoms, 16 k-points, bands at 4 k-points, spin-polarised): 2.4 min on 16 vCPUs (AMD EPYC).", "PBEsol+U single point (36 atoms, 9 k-points, spin-polarised): 25 s on 4 vCPUs (AMD EPYC).", "HSE06 single point (36 atoms, 16 k-points, spin-polarised): 62 s on 16 vCPUs (AMD EPYC).", "r²SCAN+U single point with independent-particle optics (36 atoms, 108 k-points, 245 bands, k·p interpolation between the k-points, spin-polarised): 2.2 min on 16 vCPUs (AMD EPYC).", "r²SCAN+U single point with independent-particle optics (36 atoms, 108 k-points, 1 k-point for the optics, 65 empty bands, spin-polarised): 1.7 min on 16 vCPUs (AMD EPYC).", "Together these used 2.0 vCPU-hours."]}}